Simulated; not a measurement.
{"formula": "C9H12N2O6", "space_group": "P1", "property": "Bader charges", "method": {"name": "r²SCAN+rVV10, with Bader's analysis of the density", "program": "our DFT code", "known_error": "In our tests on over 100 crystals, our DFT code's and VASP's mean charges of an element differed by 0.01 e in the median, and by about 0.3 e at most, in perchlorates, where our DFT code's match a calculation with all the electrons."}, "notes": ["Sites are numbered by element in the order of the structure's list, and are given only where an element's atoms differ by 0.05 e or more.", "A Bader charge is not an oxidation state: in a salt it's usually smaller, and in an alloy it also counts how the atoms share the space.", "Our own script averages the atoms' charges, and gives any maximum of the density on a bond between two like atoms of a non-metal or metalloid to those atoms.", "The remaining notes are on the crystal's structure and ground state.", "In a crystal of molecules, the gap in r²SCAN+rVV10 was typically 35 to 45% narrower than by G₀W₀ in our tests."], "structure": {"cell": {"a": 5.014, "b": 6.853, "c": 14.604, "alpha": 82.75, "beta": 87.6, "gamma": 72.18}, "sites": [["C", "1a", 0, 0, 0], ["C", "1a", 0.0026, 0.7912, 0.1435], ["C", "1a", 0.2954, 0.7362, 0.1014], ["C", "1a", 0.2948, 0.1479, 0.5015], ["C", "1a", 0.3109, 0.0361, 0.3532], ["C", "1a", 0.3486, 0.3967, 0.6093], ["C", "1a", 0.3508, 0.8517, 0.427], ["C", "1a", 0.4202, 0.5083, 0.0971], ["C", "1a", 0.4095, 0.1838, 0.4035], ["C", "1a", 0.4546, 0.1981, 0.5746], ["C", "1a", 0.4861, 0.8604, 0.8039], ["C", "1a", 0.5706, 0.1069, 0.8979], ["C", "1a", 0.6404, 0.6951, 0.4265], ["C", "1a", 0.7018, 0.0658, 0.6071], ["C", "1a", 0.7704, 0.2983, 0.7065], ["C", "1a", 0.8223, 0.9511, 0.9314], ["C", "1a", 0.8766, 0.0124, 0.0979], ["C", "1a", 0.8922, 0.7656, 0.8986], ["H", "1a", 0.0393, 0.0081, 0.6952], ["H", "1a", -0.0056, 0.1095, 0.269], ["H", "1a", 0.0379, 0.1472, 0.9749], ["H", "1a", 0.082, 0.643, 0.919], ["H", "1a", 0.0748, 0.2438, 0.5036], ["H", "1a", 0.1167, 0.4212, 0.3472], ["H", "1a", 0.192, 0.775, 0.4211], ["H", "1a", 0.2367, 0.1581, 0.8093], ["H", "1a", 0.2721, 0.4491, 0.0649], ["H", "1a", 0.4288, 0.7942, 0.1416], ["H", "1a", 0.4348, 0.9947, 0.2911], ["H", "1a", 0.4609, 0.4292, 0.1677], ["H", "1a", 0.4535, 0.5719, 0.6995], ["H", "1a", 0.5527, 0.5226, 0.3414], ["H", "1a", 0.6378, 0.1397, 0.4047], ["H", "1a", 0.639, 0.4039, -0.0082], ["H", "1a", 0.6467, 0.0642, 0.0982], ["H", "1a", 0.6656, 0.5817, 0.4879], ["H", "1a", 0.7912, 0.5798, 0.8121], ["H", "1a", 0.7929, 0.9136, 0.5853], ["H", "1a", 0.8012, 0.7716, 0.4297], ["H", "1a", 0.8889, 0.6933, 0.1197], ["H", "1a", 0.9019, 0.2791, 0.1138], ["H", "1a", 0.8716, 0.7131, 0.2674], ["O", "1a", 0.0143, 0.7736, 0.2397], ["O", "1a", 0.0259, 0.1354, 0.3313], ["O", "1a", 0.1272, 0.5292, 0.5874], ["O", "1a", 0.2646, 0.842, 0.0096], ["O", "1a", 0.3141, 0.39, 0.3627], ["O", "1a", 0.3357, 0.8176, 0.7493], ["O", "1a", 0.3155, 0.9336, 0.515], ["O", "1a", 0.4817, 0.2839, 0.9207], ["O", "1a", 0.675, 0.4671, 0.0448], ["O", "1a", 0.6924, 0.5959, 0.3446], ["O", "1a", 0.9104, 0.3381, 0.7661], ["O", "1a", 0.9866, 0.1388, 0.1452], ["N", "1a", 0.4208, 0.0503, 0.8338], ["N", "1a", 0.5226, 0.4313, 0.6743], ["N", "1a", 0.7299, 0.7217, 0.8368], ["N", "1a", 0.8548, 0.1143, 0.671]], "relaxed_in": "r²SCAN+rVV10", "starting_structure": "a measured one from the Crystallography Open Database"}, "values": {"mean_charges_e": {"C": 0.72, "H": 0.28, "O": -1.19, "N": -1.34}, "charges_of_unlike_sites_e": {"C1": 0.52, "C2": 0.59, "C3": 0.5, "C4": 0.52, "C5": 0.54, "C6": 1.43, "C7": 0.46, "C8": 0.49, "C9": 0.53, "C10": 0.03, "C11": 2.0, "C12": 1.42, "C13": 0.51, "C14": 0.41, "C15": 2.0, "C16": 0.04, "C17": 0.52, "C18": 0.46, "H1": 0.53, "H2": 0.64, "H3": 0.05, "H4": 0.15, "H5": 0.04, "H6": 0.62, "H7": 0.05, "H8": 0.53, "H9": 0.04, "H10": 0.03, "H11": 0.04, "H12": 0.04, "H13": 0.53, "H14": 0.65, "H15": 0.09, "H16": 0.63, "H17": 0.04, "H18": 0.04, "H19": 0.54, "H20": 0.16, "H21": 0.03, "H22": 0.03, "H23": 0.62, "H24": 0.63, "O1": -1.2, "O2": -1.19, "O3": -1.22, "O4": -1.1, "O5": -1.19, "O6": -1.26, "O7": -1.08, "O8": -1.25, "O9": -1.18, "O10": -1.2, "O11": -1.26, "O12": -1.19, "N1": -1.33, "N2": -1.32, "N3": -1.36, "N4": -1.37}, "mean_basin_volumes_Å3": {"C": 6.6, "H": 4.5, "O": 15.8, "N": 13.4}}, "ground_state": {"method": "r²SCAN+rVV10", "program": "our DFT code", "energy_above_hull_meV_per_atom": 202, "magnetic_order": "none"}, "notes_on_the_results": {"notes": ["The remaining notes are on the crystal's structure and ground state.", "Its volume ends 5% smaller than in the measured structure from which it began. The calculation leaves out thermal and zero-point expansion."]}, "run_times": {"this_property": ["Our DFT code, r²SCAN+rVV10 single point with Bader charges (58 atoms, 96 k-points): 67 s on 16 vCPUs (Intel Xeon)."]}}